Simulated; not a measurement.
{"formula": "RbCl", "space_group": "Fm-3m", "property": "the elastic constants, and the bulk, shear and Young's moduli", "method": {"name": "small strains, starting from the crystal as relaxed in r²SCAN", "program": "VASP 6.6.1", "run_in": "r²SCAN", "as_run": ["VASP strained the relaxed crystal, in r²SCAN."], "in_general": "The cell is strained slightly along each independent direction, its atoms are relaxed, and the elastic constants are read from the stresses, in the ground state's own method and magnetic order. The moduli are Hill's means for a dense polycrystal at 0 K. They say how a perfect crystal gives at first, and nothing of when it yields or breaks. Our DFT code, VASP or ABINIT gives the forces and stresses, and our own scripts fit the constants to them. Outside our DFT code they also relax the atoms, and they correct VASP's stress for its cutoff."}, "notes": ["VASP strained the relaxed crystal, in r²SCAN."], "caution": "Some of these results are doubtful; see the notes after them.", "structure": {"cell": {"a": 6.616}, "sites": [["Rb", "4a", 0, 0, 0], ["Cl", "4b", 0.5, 0.5, 0.5]], "relaxed_in": "r²SCAN", "starting_structure": "a measured one from the Crystallography Open Database"}, "values": {"bulk_modulus_in_GPa": 17, "shear_modulus_in_GPa": 8, "Young's_modulus_in_GPa": 21}, "notes_on_the_results": {"notes": ["Elastic constants in GPa (atoms relaxed under strains of about 1%): C₁₁ = 40.3, C₁₂ = 5.0, C₄₄ = 4.8.", "A polycrystal, by Hill's mean: bulk modulus 16.8 GPa, shear modulus 8.3 GPa, Young's modulus 21.5 GPa, Poisson's ratio 0.29. The crystal is so anisotropic that the mean is only a rough guide, since Reuss's and Voigt's bounds put the shear modulus between 6.8 and 9.9 GPa."]}, "run_times": {"this_calculation": ["The learned potential PET-OMat, finite-difference Hessian to precondition DFT's relaxation, 2 runs (2 atoms): 1 s each on 4 vCPUs (AMD EPYC).", "VASP, r²SCAN relaxation in a fixed cell for the elastic constants, 2 runs (2 atoms, 6×6×6 k-mesh, 1 step): 28 s each on 4 vCPUs (AMD EPYC).", "Together these used 3.9 vCPU-minutes."]}}